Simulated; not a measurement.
{"material": "amorphous SiO₂/largely crystalline HfO₂ with an oxide layer of 75% Ta and 25% Dy", "family": "dipole layers between amorphous silica and largely crystalline hafnia", "design": {"dopant": "Dy", "codopant": "Ta", "share": 75}, "added_cations_1e14_per_cm2": {"Dy": 1.81, "Ta": 5.44}, "method": "Learned potentials made this structure. NEP89 quenched the two films, and PET-MAD relaxed them, and then, with every mass set to 25 u, melted the middle of the stack at 5000 K, held it at 3200 K for 4.5 ps, cooled it to 1400 K in 9 ps and then to 100 K, and relaxed it. r²SCAN in our DFT code at 500 eV (PAW, Γ point, dipole correction) then relaxed it for up to 12 steps, towards 0.12 eV/Å. Atoms tagged 0 stayed where the potentials put them, and those tagged 2 moved as one body. The undoped stacks' and crystalline oxides' values were calculated beforehand in our DFT code, with the same PAW files. A threshold shift is the vacuum step of a blank, which is the same stack with a layer of HfO₂, less this stack's. The learned potential is poor for open 4f shells, so it melted Y in place of Dy, and only the DFT relaxation tells the two apart. There Dy is trivalent, with its 4f electrons held in the core, so their levels are left out of the gap.", "check_against_measurements": "This method missed its check: for six elements, differences between mean shifts were 0.32 V off, where 0.25 was allowed and predicting no change gives 0.44. That supports a large change's direction, and not its size. The other quantities are unchecked. Measured with Dy alone, in other stacks: about −0.25 V from a 1 nm cap, of which an unknown share reached the interface (Van Elshocht et al., Journal of Vacuum Science and Technology B 27, 209, 2009).", "limits": "There is no silicon channel, gate metal or fixed charge, and the layer was put at the interface by hand. The potentials have no explicit long-range electrostatics. PET-MAD's energies favour large dipoles more than r²SCAN's do, so it probably exaggerates differences between layers. The slab's free faces can set its gap. The melt's height is fixed by an assumed volume for each oxide, which the added thickness mostly repeats.", "note": "This is one small glass. Its step scatters from glass to glass by 0.6 to 1.2 V, depending on the layer, so only the mean of many is a prediction. A state's shares are as our DFT code divides it among the atoms, and another division would give other shares.", "caution": "Some of these results are doubtful; see the notes after them.", "zero_of_the_shifts": "The blank only adds HfO₂ to HfO₂, which should shift nothing, yet its vacuum step lies 0.26 ± 0.05 V from that of the stack with no layer, for an unknown cause. So the zero of these shifts is unsure by about that much, and those from the blank were mostly more negative than the measured ones. This layer's mean shift is negative from the blank and positive from the stack with no layer, so the calculation doesn't show which way it moves a threshold.", "threshold_shift_of_all_cells_V": {"mean": -0.129, "standard_error": 0.079, "cells": 127, "mean_from_the_stack_with_no_layer": 0.136}, "r2SCAN": {"vacuum_step_hafnia_less_silica_eV": -1.443, "slab_gap_eV": 2.988, "highest_filled_state_shares": {"O": 0.95, "Si": 0.03, "Hf": 0.0, "Ta": 0.02, "Dy": 0.0}, "lowest_empty_state_shares": {"O": 0.37, "Si": 0.01, "Hf": 0.01, "Ta": 0.59, "Dy": 0.01}, "threshold_shift_V": -0.127, "largest_force_left_eV_per_angstrom": 2.503, "dopants": {"Dy": {"effective_coordination_number": 4.95, "oxygen_bond_angstrom": 2.267, "share_of_its_oxygens_on_Si": 0.3, "share_of_its_oxygens_on_Hf": 0.6}, "Ta": {"effective_coordination_number": 5.45, "oxygen_bond_angstrom": 1.972, "share_of_its_oxygens_on_Si": 0.44, "share_of_its_oxygens_on_Hf": 0.33}}, "Si_O_Si_bridges": 41, "oxygens_on_one_Si": 14, "O_O_bonds": 0}, "structure_from_the_learned_potentials": {"cell_angstrom": [10.5, 10.5, 30.0], "elements": "O Si Si O O Si Si O O Si O O O O O O Si Si O O O O O Si O O O O O Si O O Si Si Si O O O O O Si O Si O O Si O Si O O O O O O Si Si Si O Si O Si O O O O O Si Si Si O O O O O O O Hf O O Hf Hf O Hf O Hf O O Hf O O O Hf O O Hf O Hf O O Hf O O O O Hf O O O Hf Hf O O O Hf O Hf O Hf O O O Hf O Hf O Hf O O O Hf O O Hf O O Hf O Hf O O O Hf O O O O O O Ta Ta O O O O Ta O O O O Ta O Ta O Dy O O Ta O Dy O", "tags": "01110110100100100000110011110000010110001101001101000110001101001101100012212112121121211212222111121122221221122221211121122112121112212211212211111111111111111111111111", "positions_angstrom": [[3.617, 1.126, 7.565], [0.152, 2.963, 11.153], [7.499, 0.504, 12.059], [7.895, 0.62, 10.488], [2.63, 7.328, 5.738], [4.757, 4.846, 13.839], [2.629, 1.369, 11.469], [6.095, 4.151, 5.975], [3.272, 5.458, 13.819], [1.507, 3.139, 6.361], [9.418, 0.23, 6.192], [1.864, 8.272, 10.149], [2.141, 4.634, 6.122], [0.182, 6.115, 6.184], [5.945, 2.83, 10.35], [10.441, 2.784, 6.028], [6.279, 2.517, 6.165], [1.749, 6.162, 6.514], [7.219, 9.412, 7.044], [8.988, 1.961, 8.115], [2.182, 10.368, 11.875], [9.92, 3.642, 12.483], [2.459, 2.173, 5.464], [8.832, 9.543, 7.144], [5.101, 4.015, 12.51], [6.712, 9.56, 12.256], [8.57, 5.219, 11.044], [2.433, 7.913, 12.735], [9.32, 8.074, 6.748], [2.61, 7.685, 8.834], [4.846, 8.746, 6.505], [6.202, 2.205, 7.764], [6.778, 5.261, 6.966], [8.365, 0.556, 14.83], [9.443, 6.507, 7.12], [10.175, 1.576, 10.424], [6.85, 0.579, 15.321], [1.699, 2.822, 7.956], [9.465, 6.393, 8.751], [7.808, 2.2, 5.714], [7.169, 6.173, 14.999], [5.849, 6.957, 11.307], [3.26, 8.761, 6.281], [0.125, 4.077, 9.938], [5.09, 1.649, 5.449], [9.194, 1.832, 6.49], [2.805, 1.395, 9.885], [2.623, 8.871, 11.452], [9.324, 9.931, 8.643], [5.961, 6.026, 13.817], [3.969, 6.852, 9.147], [2.619, 8.9, 7.759], [6.53, 4.688, 8.465], [9.38, 1.778, 15.385], [5.401, 2.59, 11.851], [3.077, 2.262, 8.592], [6.088, 8.315, 7.411], [6.265, 6.781, 6.921], [9.841, 5.519, 10.078], [1.574, 2.534, 11.836], [3.602, 1.123, 5.934], [4.073, 1.698, 12.087], [8.343, 5.433, 6.621], [1.749, 6.509, 8.122], [8.636, 0.454, 13.212], [8.536, 7.304, 12.435], [5.746, 3.326, 8.842], [9.1, 0.902, 9.392], [5.011, 7.694, 10.137], [5.972, 8.356, 9.044], [3.092, 10.142, 5.431], [4.138, 3.494, 8.692], [1.158, 10.032, 16.171], [0.294, 7.892, 22.545], [0.343, 9.643, 24.5], [6.443, 2.614, 20.607], [1.708, 9.641, 23.025], [1.561, 9.921, 20.858], [3.983, 3.999, 19.231], [6.957, 2.634, 23.044], [8.173, 6.096, 18.116], [5.546, 0.889, 22.555], [8.004, 2.989, 18.686], [9.192, 9.878, 15.606], [9.549, 4.385, 24.136], [6.757, 9.59, 20.884], [8.401, 9.639, 24.565], [0.195, 4.35, 20.442], [9.947, 9.364, 17.885], [8.069, 4.384, 22.757], [4.32, 6.272, 20.443], [6.957, 6.135, 23.043], [3.144, 9.639, 24.56], [8.403, 6.138, 24.565], [1.708, 2.64, 23.023], [4.311, 9.379, 20.377], [5.772, 7.83, 20.24], [8.87, 4.107, 17.292], [6.748, 6.138, 20.966], [6.96, 9.636, 23.039], [0.904, 2.469, 16.819], [6.392, 2.631, 17.476], [5.587, 2.634, 24.516], [5.542, 4.384, 22.557], [1.707, 6.141, 23.025], [2.823, 7.892, 22.741], [9.146, 5.25, 19.606], [8.072, 7.886, 22.752], [9.547, 7.887, 24.135], [5.536, 4.568, 20.494], [1.68, 7.316, 16.263], [5.543, 7.88, 22.557], [8.402, 2.634, 24.569], [9.549, 0.888, 24.134], [5.588, 6.133, 24.516], [2.716, 9.799, 19.265], [0.292, 4.39, 22.544], [5.456, 0.665, 20.399], [6.405, 0.23, 18.661], [8.865, 1.173, 18.06], [0.344, 2.64, 24.501], [2.444, 2.603, 18.46], [1.4, 4.364, 18.733], [4.29, 4.388, 24.138], [5.587, 9.637, 24.506], [2.755, 5.86, 19.283], [1.501, 5.907, 20.848], [2.826, 0.889, 22.739], [9.453, 2.649, 20.163], [4.291, 7.888, 24.138], [5.082, 4.054, 15.18], [9.23, 10.201, 20.525], [0.184, 0.968, 20.51], [2.822, 4.393, 22.741], [0.343, 6.138, 24.502], [8.234, 9.763, 18.985], [0.297, 0.894, 22.543], [4.292, 0.887, 24.136], [3.748, 1.18, 19.388], [1.5, 2.655, 20.812], [8.074, 0.887, 22.749], [5.117, 4.216, 17.17], [3.145, 2.64, 24.552], [3.145, 6.142, 24.557], [9.422, 6.907, 16.751], [3.691, 9.739, 17.285], [5.188, 7.755, 18.222], [6.731, 5.79, 16.486], [10.452, 0.763, 16.895], [2.1, 6.938, 14.308], [8.446, 5.312, 14.398], [6.594, 4.748, 18.755], [3.703, 5.789, 17.34], [0.267, 6.238, 11.293], [10.487, 8.361, 16.105], [7.266, 7.777, 14.674], [3.805, 7.68, 15.128], [6.58, 1.739, 12.532], [7.625, 7.823, 19.014], [9.647, 5.596, 12.703], [0.298, 7.951, 14.297], [6.844, 7.777, 12.759], [4.18, 8.843, 10.954], [10.104, 3.878, 15.573], [2.476, 7.819, 18.671], [0.646, 5.445, 14.096], [3.719, 7.808, 17.038], [1.218, 0.834, 18.65], [5.318, 0.865, 16.826], [3.776, 2.602, 17.003]]}, "structure_after_r2SCAN": {"cell_angstrom": [10.5, 10.5, 30.0], "elements": "O Si Si O O Si Si O O Si O O O O O O Si Si O O O O O Si O O O O O Si O O Si Si Si O O O O O Si O Si O O Si O Si O O O O O O Si Si Si O Si O Si O O O O O Si Si Si O O O O O O O Hf O O Hf Hf O Hf O Hf O O Hf O O O Hf O O Hf O Hf O O Hf O O O O Hf O O O Hf Hf O O O Hf O Hf O Hf O O O Hf O Hf O Hf O O O Hf O O Hf O O Hf O Hf O O O Hf O O O O O O Ta Ta O O O O Ta O O O O Ta O Ta O Dy O O Ta O Dy O", "tags": "01110110100100100000110011110000010110001101001101000110001101001101100012212112121121211212222111121122221221122221211121122112121112212211212211111111111111111111111111", "positions_angstrom": [[3.617, 1.126, 7.565], [0.089, 2.999, 11.213], [7.456, 0.408, 11.922], [7.804, 0.546, 10.359], [2.63, 7.328, 5.738], [4.875, 4.811, 13.506], [2.625, 1.405, 11.471], [6.095, 4.151, 5.975], [3.414, 5.427, 13.255], [1.507, 3.139, 6.361], [9.418, 0.23, 6.192], [1.849, 8.315, 10.116], [2.141, 4.634, 6.122], [0.182, 6.115, 6.184], [5.988, 2.629, 10.248], [10.441, 2.784, 6.028], [6.279, 2.517, 6.165], [1.749, 6.162, 6.514], [7.219, 9.412, 7.044], [8.988, 1.961, 8.115], [2.199, 10.398, 11.873], [9.959, 3.747, 12.548], [2.459, 2.173, 5.464], [8.832, 9.543, 7.144], [5.313, 4.024, 12.198], [6.59, 9.53, 12.176], [8.649, 5.361, 11.16], [2.287, 7.966, 12.694], [9.32, 8.074, 6.748], [2.61, 7.685, 8.834], [4.846, 8.746, 6.505], [6.202, 2.205, 7.764], [6.778, 5.261, 6.966], [8.415, 0.337, 14.568], [9.443, 6.507, 7.12], [10.059, 1.609, 10.491], [6.899, 0.355, 15.036], [1.699, 2.822, 7.956], [9.465, 6.393, 8.751], [7.808, 2.2, 5.714], [7.239, 6.074, 14.862], [5.852, 6.908, 11.252], [3.26, 8.761, 6.281], [0.066, 4.069, 9.953], [5.09, 1.649, 5.449], [9.194, 1.832, 6.49], [2.819, 1.408, 9.891], [2.597, 8.905, 11.42], [9.324, 9.931, 8.643], [6.093, 5.934, 13.636], [3.969, 6.852, 9.147], [2.619, 8.9, 7.759], [6.53, 4.688, 8.465], [9.452, 1.52, 15.128], [5.457, 2.504, 11.754], [3.077, 2.262, 8.592], [6.088, 8.315, 7.411], [6.265, 6.781, 6.921], [9.862, 5.549, 10.103], [1.538, 2.53, 11.828], [3.602, 1.123, 5.934], [4.068, 1.744, 12.104], [8.343, 5.433, 6.621], [1.749, 6.509, 8.122], [8.691, 0.292, 12.961], [8.562, 7.443, 12.345], [5.746, 3.326, 8.842], [9.075, 0.904, 9.382], [5.011, 7.684, 10.128], [5.972, 8.356, 9.044], [3.092, 10.142, 5.431], [4.138, 3.494, 8.692], [1.136, 9.796, 15.521], [0.48, 7.662, 22.144], [0.529, 9.413, 24.098], [6.585, 2.365, 20.21], [1.895, 9.411, 22.623], [1.712, 9.737, 20.48], [4.09, 3.785, 18.859], [7.144, 2.404, 22.642], [8.333, 5.755, 17.937], [5.732, 0.659, 22.153], [7.938, 2.465, 18.312], [9.16, 9.577, 15.282], [9.735, 4.156, 23.734], [6.927, 9.377, 20.454], [8.587, 9.409, 24.164], [0.312, 4.138, 20.041], [10.148, 9.052, 17.489], [8.255, 4.154, 22.355], [4.482, 6.065, 20.006], [7.143, 5.906, 22.642], [3.33, 9.409, 24.158], [8.589, 5.909, 24.164], [1.894, 2.41, 22.621], [4.48, 9.159, 19.982], [5.93, 7.597, 19.851], [8.996, 3.803, 17.182], [6.911, 5.898, 20.554], [7.147, 9.406, 22.637], [1.056, 2.221, 16.435], [6.509, 2.475, 16.894], [5.773, 2.405, 24.114], [5.728, 4.154, 22.155], [1.893, 5.911, 22.623], [3.01, 7.662, 22.339], [9.534, 5.437, 19.388], [8.258, 7.656, 22.35], [9.734, 7.658, 23.733], [5.643, 4.35, 20.12], [1.71, 7.269, 15.864], [5.729, 7.65, 22.155], [8.588, 2.404, 24.167], [9.736, 0.658, 23.732], [5.774, 5.903, 24.114], [2.86, 9.571, 18.909], [0.478, 4.16, 22.142], [5.591, 0.435, 20.044], [6.692, 0.279, 18.337], [9.084, 0.839, 17.718], [0.531, 2.411, 24.099], [2.556, 2.387, 18.102], [1.508, 4.148, 18.34], [4.477, 4.159, 23.736], [5.773, 9.407, 24.105], [2.865, 5.641, 18.909], [1.703, 5.634, 20.502], [3.012, 0.659, 22.337], [9.553, 2.474, 19.774], [4.477, 7.658, 23.736], [4.998, 3.956, 14.837], [9.434, 9.892, 20.132], [0.304, 0.763, 20.108], [3.008, 4.163, 22.34], [0.53, 5.909, 24.1], [8.4, 9.49, 18.622], [0.483, 0.664, 22.142], [4.478, 0.658, 23.734], [3.93, 0.947, 18.968], [1.674, 2.395, 20.376], [8.26, 0.657, 22.347], [5.204, 4.036, 16.8], [3.331, 2.41, 24.15], [3.331, 5.912, 24.155], [9.466, 6.633, 16.486], [3.721, 9.55, 16.9], [5.304, 7.602, 17.828], [6.754, 5.533, 16.271], [10.649, 0.504, 16.512], [2.187, 6.672, 14.043], [8.546, 5.269, 14.288], [6.763, 4.403, 18.466], [3.756, 5.602, 16.971], [0.399, 6.262, 11.231], [10.4, 8.084, 15.709], [7.262, 7.689, 14.626], [3.932, 7.389, 14.818], [6.61, 1.664, 12.478], [7.7, 7.596, 18.606], [9.834, 5.824, 12.766], [-0.016, 7.281, 13.902], [6.849, 7.75, 12.689], [4.164, 8.812, 10.971], [10.15, 3.629, 15.3], [2.591, 7.603, 18.328], [0.92, 5.124, 14.055], [3.822, 7.615, 16.695], [1.367, 0.565, 18.246], [5.358, 0.674, 16.498], [3.884, 2.391, 16.647]]}, "notes_on_the_results": {"known_limit": "Where our DFT code holds a lanthanide's 4f shell in the core, it uses pslibrary's PAW files with an added f projector. That projector was set by agreement with VASP, so a repeat in VASP isn't wholly independent. "}, "run_times": ["melt and quench of 2 cells with the learned potential PET-MAD, 64 runs (170 atoms): 2,599 to 6,915 s each on 4 vCPUs (AMD EPYC, Intel Xeon).", "r²SCAN relaxation in our DFT code, 128 runs (170 atoms): 125 to 1,267 s each on 16 vCPUs (AMD EPYC, Intel Xeon).", "HSE06 single point in our DFT code, 4 runs (170 atoms): 543 to 1,200 s each on 16 vCPUs (AMD EPYC, Intel Xeon)."]}